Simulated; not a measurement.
{"formula": "AgBF4", "space_group": "Pnma", "property": "infrared spectrum", "method": {"name": "r²SCAN, from the harmonic vibrations at Γ and the Born charges", "program": "dft", "known_error": "In our tests of r²SCAN on 200 measured infrared and Raman lines of 41 crystals, half of the frequencies were within 1.6% and nine in ten within 7%, soft ones worst, but no intensity was compared with a measurement."}, "notes": ["By symmetry, the optical modes are 11Ag + 7B1g + 11B2g + 7B3g, seen in Raman spectra alone; 10B1u + 6B2u + 10B3u, seen in infrared spectra alone; and 7Au, seen in neither.", "The lines are at their harmonic, transverse frequencies. Stability away from Γ wasn't calculated. Only some are described one by one, mostly the strongest. Intensities are areas, averaged over directions and for a mole of the formula as it's written. A relative one has the largest as 100, and is null where symmetry forbids the line. Brackets give the direction of the field that is absorbed. Only the main shares of the kinetic energy are given. A line with no motion named may still stretch bonds.", "The remaining notes are on the crystal's structure and ground state.", "r²SCAN puts Cu's and Ag's filled d levels too high, so such a compound's gap is typically 1 to 2 eV too narrow, and can close."], "caution": "Some of these results are doubtful; see the notes after them.", "values": {"infrared_active_lines": 26, "strongest_line_cm-1": 985, "its_intensity_km_per_mol": 740, "total_intensity_km_per_mol": 2295, "highest_polar_longitudinal_frequency_cm-1": 1174, "lines": [{"frequency_cm-1": 28, "symmetry": "B1g", "relative_intensity": null, "raman_active": true, "kinetic_energy": "Ag 65%, F 33%"}, {"frequency_cm-1": 76, "symmetry": "B1u (∥ c)", "relative_intensity": 3, "raman_active": false, "kinetic_energy": "F 68%, Ag 27%"}, {"frequency_cm-1": 93, "symmetry": "B2u (∥ b)", "relative_intensity": 4, "raman_active": false, "kinetic_energy": "F 70%, Ag 26%"}, {"frequency_cm-1": 118, "symmetry": "B1u (∥ c)", "relative_intensity": 3, "raman_active": false, "kinetic_energy": "F 75%, Ag 20%"}, {"frequency_cm-1": 141, "symmetry": "B3u (∥ a)", "relative_intensity": 6, "raman_active": false, "kinetic_energy": "F 63%, Ag 32%"}, {"frequency_cm-1": 985, "symmetry": "B2u (∥ b)", "relative_intensity": 100, "raman_active": false, "kinetic_energy": "B 81%, F 19%", "motion": "stretches B–F antisymmetrically"}, {"frequency_cm-1": 1030, "symmetry": "B1u (∥ c)", "relative_intensity": 92, "raman_active": false, "kinetic_energy": "B 80%, F 20%", "motion": "stretches B–F antisymmetrically"}, {"frequency_cm-1": 1037, "symmetry": "B3u (∥ a)", "relative_intensity": 4, "raman_active": false, "kinetic_energy": "B 78%, F 22%", "motion": "stretches B–F antisymmetrically"}, {"frequency_cm-1": 1078, "symmetry": "B3u (∥ a)", "relative_intensity": 87, "raman_active": false, "kinetic_energy": "B 79%, F 21%", "motion": "stretches B–F antisymmetrically"}, {"frequency_cm-1": 1154, "symmetry": "B1u (∥ c)", "relative_intensity": 0, "raman_active": false, "kinetic_energy": "B 79%, F 21%", "motion": "stretches B–F antisymmetrically"}], "all_absorbing_lines_cm-1": [40, 61, 76, 77, 92, 93, 100, 118, 132, 141, 167, 353, 355, 370, 509, 510, 518, 527, 528, 768, 772, 985, 1030, 1037, 1078, 1154], "their_relative_intensities": [2, 0, 3, 1, 0, 4, 0, 3, 1, 6, 0, 0, 0, 0, 1, 1, 0, 2, 0, 0, 0, 100, 92, 4, 87, 0]}, "structure": {"cell": {"a": 8.016, "b": 5.25, "c": 6.709}, "sites": [["Ag", "4c", 0.1792, 0.25, 0.1675], ["B", "4c", 0.0665, 0.25, 0.6847], ["F", "4c", 0.2008, 0.25, 0.5523], ["F", "4c", 0.4153, 0.25, 0.9164], ["F", "8d", 0.0767, 0.0321, 0.8076]], "relaxed_in": "r²SCAN", "starting_structure": "a measured one from the Crystallography Open Database"}, "ground_state": {"method": "r²SCAN", "program": "dft", "energy_above_hull_meV_per_atom": 0, "magnetic_order": "none"}, "notes_on_the_results": {"notes": ["The second strongest line, at 1030 cm⁻¹, is 92% as strong as the strongest, so a small error could make them change places.", "The Born charges, as means over directions and each element's atoms, are 1.43 for Ag, 2.43 for B and −0.96 for F."]}, "run_times": {"this_property": ["r²SCAN DFPT Γ-point phonons, permittivity and Born charges with their ground state (24 atoms, 36 k-points): 5.1 min on 16 vCPUs (AMD EPYC)."]}}